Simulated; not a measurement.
{"formula": "Ti3SiC2", "space_group": "P6_3/mmc", "property": "relaxed structure and ground state", "method": {"name": "rVV10", "program": "VASP 6.6.1", "in_general": "The crystal is relaxed with density functional theory in VASP, a plane-wave PAW code, using rVV10, a nonlocal van der Waals functional, with spin. DFT starts from a learned potential's guess (PET-MAD or PET-OMat) where that lies near the starting structure, and from the starting structure too where the guess goes far. A few collinear magnetic orders are tried wherever a moment survives, and the relaxation keeps the starting symmetry unless such an order lowers it. All this is at 0 K, for perfectly ordered crystals, without zero-point energy, spin–orbit coupling or a Hubbard U. VASP gives the energies, forces and stresses, and our own optimiser moves the atoms and the cell, with the stress corrected for the finite cutoff."}, "values": {"volume_Å3_per_atom": 12.24, "density_g_per_cm3": 4.43, "formation_energy_eV_per_atom": -0.769, "band_gap_eV": 0.0, "magnetic_order": "none"}, "structure": {"cell": {"a": 3.09, "c": 17.755}, "sites": [["Ti", "2a", 0, 0, 0], ["Ti", "4f", "1/3", "2/3", 0.1353], ["Si", "2b", 0, 0, 0.25], ["C", "4f", "1/3", "2/3", 0.5726]], "relaxed_in": "rVV10", "starting_structure": "a measured one from the Crystallography Open Database", "before_relaxation": {"space_group": "P6_3/mmc", "cell": {"a": 3.058, "c": 17.623}, "sites": [["Ti", "2a", 0, 0, 0], ["Ti", "4f", "1/3", "2/3", 0.1355], ["Si", "2b", 0, 0, 0.25], ["C", "4f", "1/3", "2/3", 0.5722]]}}, "measured": ["Measured at an unlisted temperature: a = 3.058 Å and c = 17.623 Å (Kisi et al., Journal of Physics and Chemistry of Solids, 1998; COD 9009647). The relaxed volume is 2.9% larger. In the measured cell, the relaxed fractional coordinates put every atom within 0.01 Å of its measured place."], "notes_on_the_results": {"notes": ["Relaxed Ti₃SiC₂: space group P6_3/mmc, 12 atoms in the primitive cell, 12.24 Å³ per atom, 4.43 g/cm³", "Neighbours: Ti1 has 6 C at 2.20 Å and 12 Ti (6 at 2.99 and 6 at 3.09 Å) [TiC₆ octahedron]. Ti2 has 3 C at 2.10 Å, 3 Si at 2.71 Å and 9 Ti (3 at 2.99 and 6 at 3.09 Å). Si has 6 Ti at 2.71 Å. C has 6 Ti (3 at 2.10 and 3 at 2.20 Å) [CTi₆ octahedron, angles 88 to 95°]. The shortest Si–Si distance is 3.09 Å.", "Formation energy: −0.769 eV per atom, from hcp Ti (space group P6_3/mmc), Si (space group Fd-3m) and graphite (space group P6_3/mmc).", "Magnetism: no moments. No lower state came from starting with parallel spins.", "Band gap (rVV10): none, so it is a metal. The density of states at the Fermi level, averaged over about 0.1 eV, is 0.34 per eV per atom."]}, "run_times": {"this_calculation": ["VASP, rVV10 single point, 4 runs (12 atoms): from 43 s (200 k-points, light settings) to 2.7 min (200 k-points, spin-polarised, light settings) on 16 vCPUs, summing to 7.1 min.", "The learned potential PET-OMat, finite-difference Hessian to precondition DFT's relaxation, 2 runs (12 atoms): 6 to 13 s each on 4 vCPUs.", "VASP, rVV10 relaxation, 2 runs (12 atoms): 3.1 min (507 k-points, 3 steps) and 3.9 min (200 k-points, 4 steps) on 16 vCPUs.", "VASP, rVV10 single point with band energies (12 atoms, 507 k-points, bands at 90 k-points): 4.1 min on 16 vCPUs (AMD EPYC).", "Together these used 4.9 vCPU-hours."]}}